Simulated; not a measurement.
{"formula": "BaLa2F8", "space_group": "C2/m", "property": "relaxed structure and formation energy", "method": {"name": "r²SCAN", "program": "dft", "known_error": "On oxides and halides in our tests, it missed measured formation enthalpies by 0.07 eV per atom and volumes by 1% on average. Its competing phases and elements may have used any of our builds. Put on one zero, their energies agreed within 0.13 meV per atom in nine of ten, but about one magnetic run in fifty ended in another state."}, "notes": ["The hull is built from a list of measured and predicted phases of these elements, in the same method. Most of those were relaxed by a learned potential and then loosely by DFT, which in a few left the potential's cell as it was.", "A label such as F1 counts that element's sites, in the structure's order.", "The formation energy is relative to bcc Ba, double hcp La and F₂ molecules.", "The gap of a halide in r²SCAN is typically 25 to 35% too narrow, by our tests."], "structure": {"cell": {"a": 14.483, "b": 4.06, "c": 6.105, "beta": 113.77}, "sites": [["Ba", "2a", 0, 0, 0], ["La", "4i", 0.327, 0, 0.3266], ["F", "4i", 0.1033, 0, 0.469], ["F", "4i", 0.1795, 0, 0.9505], ["F", "4i", 0.301, 0, 0.6916], ["F", "4i", 0.4722, 0, 0.2429]], "relaxed_in": "r²SCAN", "before_relaxation": {"source": "a calculated one from the Alexandria database", "space_group": "C2/m", "cell": {"a": 14.986, "b": 4.069, "c": 6.097, "beta": 111.54}, "sites": [["Ba", "2a", 0, 0, 0], ["La", "4i", 0.3231, 0, 0.3181], ["F", "4i", 0.1048, 0, 0.4726], ["F", "4i", 0.1817, 0, 0.9591], ["F", "4i", 0.2944, 0, 0.6793], ["F", "4i", 0.4618, 0, 0.2258]]}}, "values": {"formation_energy_eV_per_atom": -4.403, "energy_above_hull_meV_per_atom": 24, "cohesive_energy_eV_per_atom": 5.94, "band_gap_eV": 7.1, "gap_is_direct": false, "least_direct_gap_eV": 7.12, "density_g_per_cm3": 5.73, "volume_Å3_per_atom": 14.93, "magnetic_order": "none", "dimensions_of_bonding": 3, "is_polar": false, "nearest_neighbours_Å": {"La–F": 2.35, "Ba–F": 2.64}, "neighbours": {"Ba": "8 F (6 at 2.64 and 2 at 2.74 Å) [distorted BaF₈ cube; 4 more F at 3.41 Å]", "La": "9 F at 2.35 to 2.72 Å [1 more F at 3.03 Å]", "F1": "2 La at 2.38 Å (117° apart) and 1 Ba at 2.64 Å", "F2": "3 La (1 at 2.43 and 2 at 2.62 Å) and 1 Ba at 2.74 Å", "F3": "3 La (1 at 2.41 and 2 at 2.72 Å)", "F4": "1 La at 2.35 Å and 2 Ba at 2.64 Å"}, "lowest_mixture_of_other_formulas": [{"formula": "Ba4La3F17", "space_group": "P1", "share_of_atoms": 0.545, "formation_energy_eV_per_atom": -4.361, "structure_is_by_analogy": true}, {"formula": "LaF3", "space_group": "P-3c1", "share_of_atoms": 0.455, "formation_energy_eV_per_atom": -4.508, "structure_is_from": "the Materials Project"}], "energy_above_that_mixture_meV_per_atom": 24}, "notes_on_the_results": {"notes": ["DFT reaches this structure both by itself and after a learned potential has taken the relaxation's first steps. No distortion of lower symmetry was looked for, except any that an order of spins or orbitals brings, so the crystal may be unstable against one.", "Through its 8 F, Ba shares edges with 2 Ba and 4 La, and corners with 6 La. Through its 9 F, La shares faces with 2 La, edges with 2 Ba and 4 La, and corners with 3 Ba.", "Another structure of this formula, one built by analogy with a form of BaY₂F₈, in space group C2/m too but with its atoms arranged differently, lies 14 meV per atom above the crystal.", "No moments survive from a start with parallel spins.", "The band gap is indirect, from Γ to a point near k = (0.46, 0, −0.38). The least direct gap lies at Γ. Here k is in the reciprocal axes of the conventional cell."]}, "run_times": {"relaxation_and_ground_state": ["The learned potential PET-MAD, first guess at the structure, which DFT may not use (11 atoms): 13 s on 4 vCPUs (AMD EPYC).", "r²SCAN single point, 3 runs (11 atoms): from 14 s (60 k-points, spin-polarised) to 15 s (243 k-points) on 4 vCPUs (AMD EPYC), summing to 44 s.", "r²SCAN relaxation, 2 runs (11 atoms, 6 steps): 9 s (48 k-points) and 16 s (60 k-points) on 4 vCPUs (AMD EPYC).", "r²SCAN single point with band energies, 3 runs (11 atoms, 60 k-points): from 7 s (bands at 11 k-points) to 13 s (bands at 111 k-points) on 4 vCPUs (AMD EPYC), summing to 30 s.", "Together these used 7.5 vCPU-minutes."]}}